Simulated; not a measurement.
{"formula": "La3Ir2", "space_group": "R-3", "property": "Mössbauer parameters", "of": {"nucleus": "193Ir"}, "method": {"name": "r²SCAN", "program": "dft", "known_error": "These runs use's own PAW data, which differ from the ground state's."}, "notes": ["Spin–orbit coupling is left out, which can move the gradients at and beside Ir. In our tests it moved some heavy elements' by next to nothing, and Bi's in Bi₂Se₃ by over half."], "structure": {"cell": {"a": 8.914, "c": 17.447}, "sites": [["La", "3a", 0, 0, 0], ["La", "6c", 0, 0, 0.1977], ["La", "18f", 0.0127, 0.2661, 0.5931], ["Ir", "18f", 0.0168, 0.6162, 0.5717]], "relaxed_in": "r²SCAN", "starting_structure": "a calculated one from the Materials Project"}, "values": {"sites": {"Ir": {"isomer_shift_mm_per_s": 2.6, "quadrupole_splitting_mm_per_s": -2.58, "Vzz_1e21_V_per_m2": -15.9, "asymmetry": 0.55, "Vzz_axis": "at 63° to its shortest bond (to La)"}}}, "ground_state": {"method": "r²SCAN", "program": "dft", "energy_above_hull_meV_per_atom": 10, "magnetic_order": "none"}, "notes_on_the_results": {"notes": ["The parameters are for atoms at rest. Velocities are for the γ ray of 73 keV. The splitting has the sign of eQVzz, for the ground level's tabulated quadrupole moment Q of +751 mb (Stone, IAEA, INDC(NDS)-0833, 2021).", "By Löwdin's projections in the DFT code, Ir's d orbitals hold 8.14 electrons, and dxy + dx²−y² − (dxz + dyz)/2 − dz² is +0.01, with z along the axis of Vzz. These counts move charge from anions to cations, so they compare only between sites with like neighbours, and to about 0.03 electron. A positive imbalance makes Vzz more positive, but uneven p orbitals, which aren't counted, often outweigh it.", "The isomer shift is against Ir metal, from the density at the nucleus by a straight line that is fitted to the measured shifts of 7 sites. So few sites make the known error itself unsure, and five of them are complex ions, which we calculated in salts of our own choice."]}, "run_times": {"this_property": ["r²SCAN single point with electric field gradients (15 atoms, 8×8×8 k-mesh): 2.5 min on 4 vCPUs (Intel Xeon).", "r²SCAN single point with electric field gradients on a coarser k-mesh as a check (15 atoms, 324 k-points): 1.8 min on 4 vCPUs (Intel Xeon).", "r²SCAN single point (15 atoms, 324 k-points, spin-polarised): 86 s on 16 vCPUs (AMD EPYC).", "Together these used 40 vCPU-minutes."]}}